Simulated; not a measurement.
{"formula": "K3CrF6", "space_group": "Fm-3m", "property": "Bader charges", "method": {"name": "r²SCAN+U (U = 1 eV on Cr), with Bader's analysis of the density", "program": "our DFT code", "known_error": "In our tests on over 100 crystals, our DFT code's and VASP's mean charges of an element differed by 0.01 e in the median, and by about 0.3 e at most, in perchlorates, where our DFT code's match a calculation with all the electrons."}, "notes": ["A Bader charge is not an oxidation state: in a salt it's usually smaller, and in an alloy it also counts how the atoms share the space.", "Our own script averages the atoms' charges, and gives any maximum of the density on a bond between two like atoms of a non-metal or metalloid to those atoms.", "The remaining notes are on the crystal's structure and ground state.", "In our tests on five chlorides and bromides, the gap in r²SCAN with a U was up to 1.5 eV too narrow. We have tested no fluoride, whose gap may be several eV too narrow.", "r²SCAN+U can choose the wrong magnetic order, or give one to a crystal that really has none."], "caution": "The crystal's structure or ground state is in some doubt; see the notes after the results.", "structure": {"cell": {"a": 8.725}, "sites": [["K", "4a", 0, 0, 0], ["K", "8c", 0.25, 0.25, 0.25], ["Cr", "4b", 0.5, 0.5, 0.5], ["F", "24e", 0.2815, 0, 0]], "relaxed_in": "r²SCAN+U (U = 1 eV on Cr)", "starting_structure": "a calculated one from the Materials Cloud three-dimensional crystals database, as copied in the data set Massive Atomic Diversity"}, "values": {"mean_charges_e": {"K": 0.91, "Cr": 2.04, "F": -0.79}, "mean_basin_volumes_Å3": {"K": 20.1, "Cr": 7.3, "F": 16.4}}, "ground_state": {"method": "r²SCAN+U", "program": "our DFT code", "energy_above_hull_meV_per_atom": 28, "magnetic_order": "ferromagnetic", "kind_of_order_is_decided_in_this_method": false}, "notes_on_the_results": {"notes": ["The remaining notes are on the crystal's structure and ground state.", "The crystal lies 28 meV per atom above another structure of this formula, one built by analogy with a form of Na₃CrF₆, in space group P2_1/c.", "The magnetic order is undecided, since the lowest states are too close to rank with confidence."]}, "run_times": {"this_property": ["Our DFT code, r²SCAN+U single point with Bader charges (10 atoms, 6×6×6 k-mesh, spin-polarised): 12 s on 4 vCPUs (AMD EPYC)."]}}